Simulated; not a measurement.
{"formula": "La3CuSnSe7", "space_group": "P6_3", "property": "point defect", "of": {"defect": "Mg on Cu's site"}, "method": {"name": "HSE06 supercell at one k-point, with the atoms held where r²SCAN+rVV10 left them after a search in PBEsol, and corrected for its size", "program": "VASP 6.6.1, with our DFT code for the band gap and the permittivities, and pydefect 0.10.1 for the correction"}, "notes": ["Charges from +1 to −1 were calculated, in a supercell of 48 atoms whose images lie 10.7 Å apart. There, at one mean-value k-point, away from Γ, VASP relaxed nine defect structures with PBEsol, and then, with r²SCAN+rVV10, the best at each charge that the defect held. A relaxation stops, often at its first step in the second functional, once it is predicted to gain under 4 meV more in the first or 8 meV in the second, and that gain is counted. One that runs out of steps may have up to 50 meV left. The size correction (after Kumagai and Oba) uses a static permittivity of 15.6 to 19.4 by axis.", "Only the nearest neighbours are listed, so longer bonds may be left out.", "A shallow level's depth isn't the hybrid's own, since the model takes its mass and permittivity from the study in r²SCAN.", "The remaining notes are on the crystal's structure and ground state.", "r²SCAN+rVV10 puts Cu's and Ag's filled d levels too high, so such a compound's gap is typically 0.6 to 1.1 eV too narrow, and can close."], "caution": "Some of these results are doubtful; see the notes after them.", "structure": {"cell": {"a": 10.719, "c": 6.313}, "sites": [["La", "6c", 0.1372, 0.3561, 0], ["Cu", "2a", 0, 0, 0.4624], ["Sn", "2b", "1/3", "2/3", 0.5805], ["Se", "2b", "1/3", "2/3", 0.1865], ["Se", "6c", 0.0858, 0.5702, 0.7452], ["Se", "6c", 0.099, 0.2532, 0.475]], "relaxed_in": "r²SCAN+rVV10", "starting_structure": "a calculated one from the Materials Project"}, "values": {"host_band_gap_eV": 2.18, "stable_charges": [1, 0], "transition_levels": [{"charges": "+1/0", "above_valence_band_eV": 2.15, "below_conduction_band_eV": 0.03, "kind": "shallow donor"}]}, "ground_state": {"method": "r²SCAN+rVV10", "program": "our DFT code", "energy_above_hull_meV_per_atom": 0, "magnetic_order": "none"}, "notes_on_the_results": {"notes": ["VASP then ran HSE06 on two of the defect's structures and on the perfect cell, with the atoms held. Those are the states that were stable in r²SCAN or might become so, and the hybrid hasn't tested any other charge. The valence-band top is the perfect cell's highest level, moved by r²SCAN's step from its k-point to the true top, and the gap of 2.2 eV is HSE06's by our DFT code. These values leave out spin–orbit coupling, which narrows the ground state's gap by 0.08 eV.", "As the Fermi level rises through the gap, the defect's charge goes from +1 to 0. (+1/0) is shallow: no deeper state of its electron was found, and a hydrogen-like model with a calculated band mass of 0.7 free-electron masses binds it by roughly 0.034 eV. No negative state was found to be stable in the gap.", "Counting from the valence-band top, the study from r²SCAN+rVV10's energies, in the same gap, has (+1/0) shallow, about 0.034 eV from the conduction-band bottom by a hydrogen-like model.", "At a charge of +1, it has 6 Se at 2.61 to 3.13 Å and 1 Cu at 2.62 Å, where Cu had 3 Se at 2.37 Å, and lies 1.1 Å off the site.", "In HSE06 some of the charge is in a band at a charge of 0, so that state is left out.", "At a charge of −1 the extra electrons spread widely from each of the search's usual starting structures that settled in PBEsol, whose conduction band lies too low. So three distorted starting structures were relaxed again at a k-point where that band lies 0.25 eV higher. None gave a settled structure with those electrons localised in the gap. A DX centre isn't ruled out.", "These further numbers aren't settled. A state at a charge of 0 isn't counted, since some of the charge is in a band. If it is counted, then by HSE06's own states, at +1 and 0, (+1/0) lies 0.10 eV below the conduction-band bottom. The energy of so spread an electron depends on the cell. At its one k-point, the perfect crystal's lowest empty level lies 0.18 eV above the conduction-band bottom, and the electron gains up to 0.10 eV by exchange with itself."], "on_the_method": {"known_error": "Twenty donors' levels were 0.13 eV from measured ones on average, but the eight deeper than 0.1 eV were 0.3 off and the worst 1.2."}}, "run_times": {"this_property": ["Our DFT code, r²SCAN single point, 2 runs (24 atoms): 25 s (36 k-points) and 38 s (96 k-points) on 4 vCPUs (Intel Xeon 6975P-C).", "Our DFT code, r²SCAN single point with band energies, 3 runs (24 atoms): from 46 s (45 k-points, bands at 4 k-points) to 82 s (36 k-points, bands at 38 k-points) on 4 vCPUs (AMD EPYC), summing to 3.1 min.", "Our DFT code, HSE06 single point with band energies (24 atoms, 36 k-points, bands at 3 k-points): 8.8 min on 32 vCPUs (AMD EPYC).", "Our DFT code, r²SCAN DFPT Γ-point phonons, permittivity and Born charges with their ground state (24 atoms, 45 k-points, further k-points of its own for the field's response): 54 min on 4 vCPUs (AMD EPYC 7R43).", "pydefect, finite-size charge corrections, 10 runs: 2 to 3 s each on 4 vCPUs (AMD EPYC), summing to 28 s.", "Its runs, timed or not, include those on the perfect crystal, and the semilocal search for the defect's structures."]}}